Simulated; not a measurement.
{"material": "amorphous SiO₂/largely crystalline HfO₂ with an oxide layer of 50% Al and 50% Ba", "family": "dipole layers between amorphous silica and largely crystalline hafnia", "design": {"dopant": "Ba", "codopant": "Al", "share": 50}, "added_cations_1e14_per_cm2": {"Al": 3.63, "Ba": 3.63}, "method": "Learned potentials made this structure. NEP89 quenched the two films, and PET-MAD relaxed them, and then, with every mass set to 25 u, melted the middle of the stack at 5000 K, held it at 3200 K for 4.5 ps, cooled it to 1400 K in 9 ps and then to 100 K, and relaxed it. r²SCAN at 500 eV (PAW, Γ point, dipole correction) then relaxed it for up to 12 steps, towards 0.12 eV/Å. Atoms tagged 0 stayed where the potentials put them, and those tagged 2 moved as one body. The undoped stacks' and crystalline oxides' values were calculated beforehand in the DFT code, with the same PAW files. A threshold shift is the vacuum step of a blank, which is the same stack with a layer of HfO₂, less this stack's.", "check_against_measurements": "This method missed its check: for six elements, differences between mean shifts were 0.32 V off, where 0.25 was allowed and predicting no change gives 0.44. That supports a large change's direction, and not its size. The other quantities are unchecked. Measured with Al alone, in other stacks: +40 mV for each 10¹⁴/cm² (Suarez-Segovia et al., IEEE Electron Device Letters), and +0.12 V for 0.56 nm of its oxide (Zheng et al., IEEE Transactions on Electron Devices, 2022). No measured shift was compared for Ba.", "limits": "There is no silicon channel, gate metal or fixed charge, and the layer was put at the interface by hand. The potentials have no explicit long-range electrostatics. PET-MAD's energies favour large dipoles more than r²SCAN's do, so it probably exaggerates differences between layers. The slab's free faces can set its gap. The melt's height is fixed by an assumed volume for each oxide, which the added thickness mostly repeats.", "note": "This is one small glass. Its step scatters from glass to glass by 0.6 to 1.2 V, depending on the layer, so only the mean of many is a prediction. A state's shares are as the DFT code divides it among the atoms, and another division would give other shares.", "zero_of_the_shifts": "The blank only adds HfO₂ to HfO₂, which should shift nothing, yet its vacuum step lies 0.26 ± 0.05 V from that of the stack with no layer, for an unknown cause. So the zero of these shifts is unsure by about that much, and those from the blank were mostly more negative than the measured ones.", "threshold_shift_of_all_cells_V": {"mean": -0.695, "standard_error": 0.081, "cells": 128, "mean_from_the_stack_with_no_layer": -0.43}, "r2SCAN": {"vacuum_step_hafnia_less_silica_eV": -1.723, "slab_gap_eV": 3.608, "highest_filled_state_shares": {"O": 0.9, "Si": 0.0, "Hf": 0.01, "Ba": 0.07, "Al": 0.02}, "lowest_empty_state_shares": {"O": 0.4, "Si": 0.0, "Hf": 0.6, "Ba": 0.0, "Al": 0.0}, "threshold_shift_V": 0.115, "largest_force_left_eV_per_angstrom": 0.071, "dopants": {"Al": {"effective_coordination_number": 4.04, "oxygen_bond_angstrom": 1.786, "share_of_its_oxygens_on_Si": 0.21, "share_of_its_oxygens_on_Hf": 0.64}, "Ba": {"effective_coordination_number": 4.89, "oxygen_bond_angstrom": 2.683, "share_of_its_oxygens_on_Si": 0.38, "share_of_its_oxygens_on_Hf": 0.57}}, "Si_O_Si_bridges": 46, "oxygens_on_one_Si": 5, "O_O_bonds": 0}, "structure_from_the_learned_potentials": {"cell_angstrom": [10.5, 10.5, 29.0], "elements": "O O O Si O Si O Si O O O Si Si O Si O Si O O Si O O O Si Si O O O Si Si O Si O Si O Si O Si O Si O O Si O Si O O O O Si O O O O O O O O O O Si O Si O Si O O O O O Si O Hf Hf O Hf O O O O O O Hf O Hf Hf O Hf O Hf O O O O O Hf Hf Hf O O Hf O Hf O O O O Hf Hf O O O Hf O O O Hf O O Hf O O O Hf O O O O O O Hf O Hf O O O Hf O O Hf O O Hf O Ba Ba O O O Al Al O O O Ba O Ba Al O O Al O", "tags": "111010011010001111101001000000111001010101100100101101010011110010001110222112122122121111221112111212121121212122121122212221212111212212121221111111111111111111", "positions_angstrom": [[3.084, 5.599, 9.962], [5.607, 0.569, 12.027], [4.54, 0.938, 9.845], [3.048, 6.274, 8.456], [5.934, 6.447, 10.157], [3.704, 4.766, 5.99], [3.866, 1.414, 7.501], [5.138, 1.852, 11.089], [1.924, 10.256, 12.45], [5.513, 8.206, 5.376], [6.44, 2.826, 10.924], [8.765, 9.824, 6.308], [5.03, 0.634, 8.318], [2.208, 0.648, 5.552], [2.625, 9.134, 11.485], [6.364, 8.047, 12.247], [5.653, 7.539, 8.971], [7.603, 9.875, 11.248], [8.554, 1.425, 9.813], [8.962, 6.721, 6.5], [4.516, 6.25, 12.541], [8.94, 5.704, 7.779], [10.147, 10.12, 5.464], [2.902, 6.327, 12.762], [7.987, 1.631, 8.295], [7.657, 6.452, 5.529], [0.04, 3.918, 8.936], [5.44, 9.821, 7.426], [5.764, 9.775, 5.819], [8.961, 4.293, 8.576], [4.226, 9.103, 11.497], [5.928, 9.467, 11.293], [0.776, 1.268, 9.292], [3.611, 1.467, 5.9], [2.461, 5.691, 5.387], [5.917, 6.54, 11.773], [8.666, 0.412, 7.498], [0.447, 0.151, 13.064], [1.766, 6.825, 7.634], [0.818, 10.153, 9.132], [6.324, 6.992, 7.573], [8.211, 4.463, 10.007], [3.004, 4.192, 10.854], [6.371, 1.542, 8.368], [6.106, 6.777, 5.968], [0.354, 1.595, 13.825], [8.414, 3.063, 7.646], [5.112, 5.533, 5.564], [1.976, 9.407, 10.009], [1.471, 6.856, 6.025], [5.996, 8.96, 9.682], [9.857, 9.613, 9.65], [4.819, 0.511, 5.224], [9.871, 0.363, 11.872], [8.879, 8.308, 6.904], [0.332, 2.984, 11.385], [3.632, 4.993, 7.611], [3.628, 3.132, 5.578], [2.17, 7.622, 12.049], [4.105, 3.1, 11.492], [8.91, 0.037, 10.628], [6.895, 5.265, 12.188], [1.202, 9.896, 5.97], [1.726, 8.403, 5.491], [7.532, 3.924, 11.371], [1.096, 9.805, 7.575], [4.09, 7.516, 8.654], [7.354, 10.024, 5.492], [3.1, 1.024, 15.838], [2.316, 3.212, 9.798], [0.77, 2.788, 9.868], [10.402, 6.494, 5.758], [4.145, 9.415, 23.342], [9.402, 9.41, 23.354], [5.291, 0.662, 23.776], [5.674, 9.319, 19.245], [4.099, 8.07, 19.247], [0.365, 2.41, 21.958], [9.491, 3.746, 19.644], [5.617, 5.914, 21.957], [5.288, 4.165, 23.772], [6.844, 7.965, 20.221], [4.141, 5.911, 23.342], [8.147, 2.41, 21.771], [7.84, 2.292, 19.544], [1.482, 0.662, 22.24], [7.626, 5.751, 18.028], [3.576, 6.553, 16.118], [2.286, 9.723, 17.694], [2.76, 5.917, 19.561], [0.368, 9.412, 21.959], [8.143, 5.914, 21.771], [7.441, 2.891, 17.637], [0.002, 9.508, 14.098], [1.626, 4.212, 20.062], [1.477, 7.661, 22.236], [8.585, 5.542, 19.782], [3.813, 2.185, 19.807], [10.235, 6.168, 16.458], [2.851, 0.667, 23.715], [2.531, 9.396, 19.586], [0.044, 7.656, 23.77], [5.886, 4.394, 18.131], [5.287, 7.662, 23.773], [6.965, 4.232, 20.109], [7.069, 0.37, 20.037], [8.105, 0.662, 23.733], [8.774, 7.399, 17.168], [4.142, 2.411, 23.344], [4.181, 0.224, 19.861], [2.89, 5.908, 21.753], [2.643, 2.394, 18.243], [1.479, 4.16, 22.237], [2.896, 9.423, 21.754], [4.294, 4.596, 19.357], [5.622, 9.415, 21.963], [0.592, 2.515, 19.191], [5.005, 3.002, 16.695], [2.848, 4.163, 23.71], [9.399, 2.408, 23.354], [0.362, 5.909, 21.954], [9.321, 7.34, 19.514], [8.102, 7.662, 23.728], [6.733, 4.162, 22.253], [0.044, 4.159, 23.772], [6.906, 1.304, 15.559], [2.895, 2.41, 21.753], [9.787, 9.054, 17.79], [2.848, 7.664, 23.705], [9.491, 1.098, 19.201], [8.67, 9.309, 19.486], [5.231, 5.637, 16.631], [9.397, 5.908, 23.353], [2.398, 6.196, 17.643], [8.101, 4.161, 23.727], [8.151, 9.42, 21.772], [0.657, 4.459, 16.033], [0.049, 0.659, 23.774], [5.232, 0.016, 17.404], [6.737, 0.663, 22.257], [1.661, 7.625, 20.145], [5.622, 2.412, 21.964], [6.732, 7.663, 22.254], [7.319, 8.951, 18.023], [9.992, 7.11, 13.755], [6.44, 9.49, 14.818], [2.555, 6.422, 14.344], [4.06, 8.477, 15.918], [8.44, 3.289, 12.553], [10.174, 2.998, 12.967], [6.087, 1.607, 17.08], [8.162, 7.712, 15.374], [0.237, 2.977, 17.267], [10.281, 4.212, 14.286], [7.054, 3.643, 14.826], [5.633, 2.309, 19.042], [0.263, 0.359, 16.32], [3.277, 2.617, 16.527], [2.335, 4.897, 12.194], [2.578, 4.08, 15.852], [3.645, 10.064, 16.639], [1.598, 0.834, 20.114]]}, "structure_after_r2SCAN": {"cell_angstrom": [10.5, 10.5, 29.0], "elements": "O O O Si O Si O Si O O O Si Si O Si O Si O O Si O O O Si Si O O O Si Si O Si O Si O Si O Si O Si O O Si O Si O O O O Si O O O O O O O O O O Si O Si O Si O O O O O Si O Hf Hf O Hf O O O O O O Hf O Hf Hf O Hf O Hf O O O O O Hf Hf Hf O O Hf O Hf O O O O Hf Hf O O O Hf O O O Hf O O Hf O O O Hf O O O O O O Hf O Hf O O O Hf O O Hf O O Hf O Ba Ba O O O Al Al O O O Ba O Ba Al O O Al O", "tags": "111010011010001111101001000000111001010101100100101101010011110010001110222112122122121111221112111212121121212122121122212221212111212212121221111111111111111111", "positions_angstrom": [[3.086, 5.594, 9.956], [5.585, 0.51, 12.039], [4.561, 0.897, 9.852], [3.048, 6.274, 8.456], [5.895, 6.396, 10.152], [3.704, 4.766, 5.99], [3.866, 1.414, 7.501], [5.143, 1.808, 11.107], [2.013, 10.278, 12.375], [5.513, 8.206, 5.376], [6.464, 2.766, 11.001], [8.765, 9.824, 6.308], [5.03, 0.634, 8.318], [2.208, 0.648, 5.552], [2.666, 9.125, 11.416], [6.392, 8.016, 12.204], [5.655, 7.507, 8.972], [7.616, 9.896, 11.262], [8.563, 1.425, 9.811], [8.962, 6.721, 6.5], [4.511, 6.262, 12.562], [8.94, 5.704, 7.779], [10.147, 10.12, 5.464], [2.884, 6.322, 12.686], [7.987, 1.631, 8.295], [7.657, 6.452, 5.529], [0.04, 3.918, 8.936], [5.44, 9.821, 7.426], [5.764, 9.775, 5.819], [8.961, 4.293, 8.576], [4.262, 9.046, 11.403], [5.953, 9.426, 11.258], [0.781, 1.262, 9.258], [3.611, 1.467, 5.9], [2.461, 5.691, 5.387], [5.909, 6.513, 11.765], [8.666, 0.412, 7.498], [0.547, 0.187, 13.004], [1.766, 6.825, 7.634], [0.816, 10.147, 9.121], [6.324, 6.992, 7.573], [8.179, 4.452, 9.989], [3.015, 4.159, 10.808], [6.371, 1.542, 8.368], [6.106, 6.777, 5.968], [0.452, 1.648, 13.729], [8.414, 3.063, 7.646], [5.112, 5.533, 5.564], [1.987, 9.396, 9.961], [1.471, 6.856, 6.025], [6.08, 8.913, 9.659], [9.856, 9.6, 9.639], [4.819, 0.511, 5.224], [9.929, 0.342, 11.841], [8.879, 8.308, 6.904], [0.44, 2.987, 11.334], [3.632, 4.993, 7.611], [3.628, 3.132, 5.578], [2.179, 7.616, 11.951], [4.096, 3.057, 11.448], [8.928, 0.039, 10.622], [6.893, 5.242, 12.186], [1.202, 9.896, 5.97], [1.726, 8.403, 5.491], [7.541, 3.904, 11.37], [1.096, 9.805, 7.575], [4.09, 7.516, 8.654], [7.354, 10.024, 5.492], [3.188, 1.146, 15.582], [2.36, 3.212, 9.697], [0.817, 2.782, 9.808], [10.402, 6.494, 5.758], [4.185, 9.546, 23.111], [9.442, 9.541, 23.123], [5.332, 0.793, 23.545], [5.7, 9.432, 18.999], [4.122, 8.172, 18.994], [0.406, 2.541, 21.726], [9.536, 3.906, 19.456], [5.657, 6.045, 21.726], [5.328, 4.296, 23.54], [6.867, 8.088, 19.988], [4.181, 6.042, 23.11], [8.188, 2.541, 21.54], [7.894, 2.429, 19.333], [1.523, 0.793, 22.008], [7.67, 5.88, 17.781], [3.601, 6.667, 15.929], [2.331, 9.855, 17.463], [2.813, 6.057, 19.331], [0.409, 9.543, 21.728], [8.183, 6.045, 21.539], [7.512, 3.054, 17.463], [0.137, 9.567, 14.074], [1.682, 4.349, 19.84], [1.518, 7.792, 22.004], [8.603, 5.688, 19.542], [3.856, 2.3, 19.571], [10.256, 6.362, 16.216], [2.892, 0.798, 23.484], [2.56, 9.534, 19.35], [0.085, 7.787, 23.538], [5.914, 4.524, 17.913], [5.328, 7.793, 23.542], [6.992, 4.367, 19.887], [7.113, 0.494, 19.804], [8.146, 0.793, 23.502], [8.792, 7.546, 16.933], [4.182, 2.542, 23.113], [4.223, 0.331, 19.63], [2.931, 6.039, 21.521], [2.724, 2.506, 17.993], [1.519, 4.291, 22.006], [2.937, 9.554, 21.523], [4.325, 4.708, 19.15], [5.663, 9.546, 21.731], [0.638, 2.695, 18.97], [5.103, 3.125, 16.467], [2.888, 4.294, 23.479], [9.44, 2.539, 23.123], [0.403, 6.04, 21.723], [9.343, 7.478, 19.305], [8.143, 7.794, 23.496], [6.773, 4.294, 22.022], [0.085, 4.29, 23.54], [7.078, 1.412, 15.458], [2.935, 2.541, 21.522], [9.815, 9.205, 17.599], [2.889, 7.795, 23.474], [9.55, 1.273, 18.969], [8.695, 9.44, 19.26], [5.254, 5.795, 16.47], [9.437, 6.039, 23.122], [2.36, 6.254, 17.408], [8.142, 4.292, 23.496], [8.192, 9.551, 21.54], [0.82, 4.704, 15.869], [0.089, 0.79, 23.543], [5.259, 0.128, 17.168], [6.777, 0.794, 22.025], [1.706, 7.755, 19.915], [5.662, 2.543, 21.732], [6.772, 7.794, 22.023], [7.346, 9.073, 17.794], [9.998, 7.235, 13.533], [6.475, 9.66, 14.628], [2.444, 6.47, 14.248], [4.069, 8.581, 15.696], [8.551, 3.329, 12.493], [10.288, 3.063, 12.905], [6.147, 1.723, 16.902], [8.158, 7.84, 15.153], [0.313, 3.235, 17.08], [10.378, 4.306, 14.186], [7.417, 3.794, 14.832], [5.678, 2.405, 18.798], [0.294, 0.543, 16.198], [3.379, 2.729, 16.273], [2.358, 4.868, 12.155], [2.707, 4.204, 15.641], [3.677, 10.181, 16.388], [1.65, 0.97, 19.88]]}, "run_times": ["melt and quench of 2 cells with the learned potential PET-MAD, 64 runs (162 atoms): 2,515 to 5,271 s each on 4 vCPUs (AMD EPYC, Intel Xeon).", "r²SCAN relaxation, 128 runs (162 atoms): 84 to 915 s each on 16 vCPUs (AMD EPYC, Intel Xeon).", "HSE06 single point, 4 runs (162 atoms): 379 to 1,149 s each on 16 vCPUs (AMD EPYC, Intel Xeon)."]}